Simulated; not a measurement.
{"defect": "Ga in place of Si", "place": "4.0 Å into the amorphous Si₃N₄ from interface 1, the Ga face, (0001), of GaN under Si₃N₄", "stack": "Si₃N₄ on the polar faces of GaN", "series": ["Ga on the Si site of amorphous Si₃N₄ in a stack of Si₃N₄ on the polar faces of GaN, by its depth at interface 1, the Ga face, (0001), of GaN under Si₃N₄"], "model": "The clean cell has 292 atoms and is 11.5 × 11.5 Å in the plane. It repeats 12 Å of GaN and 11 Å of amorphous Si₃N₄, with no vacuum. In the plane the GaN has r²SCAN's lattice constant (a = 3.184 Å). The film is one small network of about 3.0 g/cm³, which stands in for the glass. 10% of its atoms are H, which its band edges and permittivity leave out. Interface 1 has 13 Ga–N bonds to the film. Interface 2 has seven N–Si bonds to the film, with three threefold N atoms left unbonded to it. Both faces' bonding was chosen by counting electrons, to fill every bond and to offset the crystal's polarisation. In r²SCAN the highest filled level, which lies mostly on N in the film, is 0.4 eV over the channel's valence edge. The cell has one twofold N atom, five fourfold N atoms and one fivefold Si atom. The cell is one of 48 networks that were annealed by switching bonds under a model of springs, with 21 H atoms on chosen sorts of site. The learned potential PET-MAD relaxed the lowest, and r²SCAN chose among eight for a low energy, a clean gap, a small field in the channel and a usual density. The cell was aged until 47 anneals and pushes with PET-MAD proposed nothing that r²SCAN put 0.01 eV lower. r²SCAN then relaxed its atoms and its period. A real interface has many local structures, and this is only one.", "method": "Plane-wave PAW DFT in our DFT code, with waves that fade out about a cutoff of 510 eV and end at 561, the one k-point (¼, ¼, ¼) and 0.01 eV of Gaussian smearing. The meta-GGA r²SCAN and the screened hybrid HSE06 each relaxed all the atoms, at a fixed lattice. The learned potential PET-MAD, which knows no charge, relaxed 48 starts near this site and proposed 11 forms. Rough neutral single points, and then the relaxed states' orbitals, suggested which charges could be stable with the Fermi level between about 0.2 and 4.8 eV on HSE06's scale below. No charge past ±4 was tried, nor past ±2 in a cell that differs from the clean one only by an O atom or an added H. r²SCAN relaxed the likeliest forms, and some that were built by rule, with the charge +1, 0 or −1. In each charge that it held, it also relaxed any new form among the lowest two that another learned potential found from those forms and 32 or more distortions. That search had two rounds, whose starts and forms are counted together, repeats included. The second had more and other distortions, and handed up to twice as many forms to r²SCAN. HSE06 relaxed the lowest of them and further starts, with the charge +1, 0 or −1. Each charge's lowest state was then solved again, in every functional, with a free spin and a search for lower electronic states. A charge counts only if it stays at the defect. Its periodic images are removed by this study's own solution of Komsa and Pasquarello's model, with a Gaussian charge and a fitted dipole between layers of calculated permittivity, lined up at the far atoms. As a check, HSE06 relaxed each state again in a cell of twice the area, without that search. A layer's band edges are calculated apart, in the same functional on a k-mesh, and lined up by the potential at its inner atoms. They are the bulk material's, and lack a thin layer's confinement, though a monolayer's are those of the lone sheet. A crystal's have r²SCAN's shift from spin–orbit coupling, which nothing else has, and a glass's lie in the tails of its bands. No energy has vibrations or temperature.", "known_errors": "Against 10 measured levels of dangling bonds at Si and SiC under SiO₂, HSE06 was 0.58 eV off on average (28% of the gap). That failed our check, as it did no better between like cases than predicting no change. On Si its +1/0 levels were on average 0.31 eV too low (28%), and its 0/−1 levels 0.13 eV too high (12%). On SiC those of a C adatom over a second-layer C, which may not be the measured centre, were 2.01 eV too high (62%). On the hollow site, which was tried afterwards, its +1/0 level was 0.43 eV too low (13%), and its 0/−1 level 0.92 eV too high (28%). Against 46 measured levels of main-group defects in bulk crystals, placed in the middle of such stacks' channels, HSE06 gave a value for 43, and was 0.13 eV off on average (7% of the gap). That missed our marks, but beat predicting no change between like cases. Against 24 measured levels of transition metals placed likewise, HSE06 was 0.18 eV off on average (13% of the gap). That passed our check. Against 9 measured levels in insulators, which are less surely assigned, HSE06 gave a value for 7, and was 0.54 eV off on average (8% of the insulator's calculated gap), mostly too low. That missed our marks, but beat predicting no change between like cases. Against 36 measured valence offsets at insulators, HSE06 was 0.73 eV off on average (36% of their size), mostly too low. That missed our marks, but beat predicting no change between like cases. HSE06's isotropic hyperfine couplings were a median of 22% from 9 measured ones. That missed our marks, but beat predicting no change between like cases. This stack's HSE06 barrier for holes from amorphous Si₃N₄ into GaN, at its (0001) face, is 0.10 eV (23%) over the median of 4 laboratories' measurements, which span 1.6 eV. This stack's HSE06 barrier for holes from GaN into amorphous Si₃N₄, at its (000-1) face, is 0.51 eV (11% of the latter layer's calculated gap) under the median of 2 laboratories' measurements. At the nitride's K centre (a dangling bond on Si with three N behind it), HSE06 had the neutral's spin on that Si, as measured, at 6 of 6 sites, and the measured negative U at 2 of 6 sites (with no value at 1). The mean of its two levels was 1.22 eV too low (27% of the gap). This is no independent check. A 4×4 k-mesh moved r²SCAN's formation energies of seven defects by up to 0.03 eV (about 1%) in a stack on Si that is 12 Å wide, and a Si vacancy's by 0.18 eV (about 5%) in one of 11 Å. The search for forms had one round unless the method says two, and it can miss a lower one, above all in a glass. After one round, a harder search put some charge over 0.1 eV lower in r²SCAN in 18 of 70 random defects, by 0.55 eV on average (19% of those formation energies) and up to 1.3. After two, a third round did so in 8 of 50 others, by 0.47 eV on average (23% of those formation energies) and up to 1.0. A state with fewer than two unpaired electrons had our DFT code's light search for lower electronic states, and its standard one lowered none of 180 such states. In 139 defects, VASP's r²SCAN levels on the same structures differed by 0.02 eV on average (0.8% of the first layer's HSE06 gap).", "notes": ["In charge 0 the atoms ended in different forms in HSE06 and r²SCAN, so part of their difference is one of structure.", "In HSE06's charge +1 the defect's rebonding has left Si222 short of a bond, about 5 Å away and 2.9 Å into the amorphous Si₃N₄ from interface 2, the N face, (000-1), of GaN under Si₃N₄. A carrier on such an atom counts as staying at the defect, but the place given and the model of the images don't follow it there. ", "In HSE06's charge +1 the stack's own anions have bonded to each other (N270–N289), which takes two holes. A level that makes such a bond may be the stack's own, and the search reaches it beside only some defects.", "The defect may have further levels in its own layer's wider gap, since a charge whose orbital lies in the bands of GaN can't be kept on it here.", "A level within about 1 eV of an edge of amorphous Si₃N₄ may be that of a carrier which the glass traps by itself, beside the defect.", "In HSE06 the valence band of amorphous Si₃N₄ reaches into the gap of GaN, to 0.41 eV, so a level or a Fermi level under that lies in that band."], "conventions": "Edges, levels and orbitals count from each functional's own valence edge of GaN, where that layer comes nearest to the defect. A formation energy has the Fermi level there, and exchanges atoms with α-Ga and Si. A solid element has its r²SCAN structure, a dense k-mesh, and no spin unless it's Cr, Mn, Fe, Co or Ni. A hybrid's energy for a metal is a doubtful zero, as the program often warned there of an unstable state, and its search lowered Co and Ni by 0.1 to 0.3 eV an atom. Atoms keep their numbers in the clean stack. The near atoms' places count from the defect's centre, with z across the layers. Each is at its periodic image nearest that, so a bond may cross the cell's edge. An IAO charge is an atom's charge in our DFT code's intrinsic atomic orbitals. A distortion includes any shift of whole layers against each other, which so small a cell can exaggerate.", "the_site_in_the_clean_stack_in_HSE06": {"atoms": [{"atom": "Si202", "bonds_angstrom": ["N 1.709", "N 1.724", "N 1.724", "N 1.726"], "bond_angles_degrees": [101.8, 102.0, 108.3, 111.1, 112.7, 120.7], "iao_charge": 1.49}]}, "band_edges_eV": {"HSE06": {"GaN": {"valence": 0.0, "conduction": 3.21}, "amorphous Si₃N₄": {"valence": 0.41, "conduction": 4.86}}, "HISS": {"GaN": {"valence": 0.0, "conduction": 4.06}, "amorphous Si₃N₄": {"valence": 0.33, "conduction": 5.61}}, "TASK": {"GaN": {"valence": 0.0, "conduction": 3.11}, "amorphous Si₃N₄": {"valence": 0.48, "conduction": 4.99}}, "r²SCAN": {"GaN": {"valence": 0.0, "conduction": 2.36}, "amorphous Si₃N₄": {"valence": 0.49, "conduction": 4.05}}, "G₀W₀ from HSE06, in the bulk crystal, on HSE06's scale, with no like correction to the defect's levels": {"known_error": "G₀W₀'s edges aren't shown to be better than the hybrids'. It has no vertex terms or vibrations, its gap of Si is 1.41 eV, or 26% over the 1.12 measured at room temperature, and a start from r²SCAN made seven crystals' gaps 6 to 15% narrower.", "GaN": {"valence": -0.8, "conduction": 3.11}}}, "lowest held charges as the Fermi level rises through the gap of GaN": {"HSE06": ["+1", "−1"], "HISS": ["+1", "−1"], "TASK": ["+1", "0", "−1"], "r²SCAN": ["+1", "−1"]}, "charge_transition_levels": [{"charges": "+1/0", "eV": {"HSE06": 1.23, "HISS": 1.67, "TASK": 0.18, "r²SCAN": 1.53}, "against GaN": {"in the gap": ["HSE06", "HISS", "TASK", "r²SCAN"]}, "in_HSE06": {"both_charges_can_be_the_lowest": false, "mass_weighted_distortion_angstrom_root_u": 10.3, "note": "The two charges differ in their bonds, so the distortion and any relaxation energy include that rebonding, which may have a barrier.", "from the edges of GaN, eV": {"over_valence": 1.23, "under_conduction": 1.98}, "from the edges of amorphous Si₃N₄, eV": {"over_valence": 0.82, "under_conduction": 3.63}, "eV in a cell of twice the area": 1.31}}, {"charges": "+1/−1", "eV": {"HSE06": 1.03, "HISS": 1.36, "TASK": 0.28, "r²SCAN": 0.39}, "against GaN": {"in the gap": ["HSE06", "HISS", "TASK", "r²SCAN"]}, "in_HSE06": {"both_charges_can_be_the_lowest": true, "mass_weighted_distortion_angstrom_root_u": 10.7, "note": "The two charges differ in their bonds, so the distortion and any relaxation energy include that rebonding, which may have a barrier.", "from the edges of GaN, eV": {"over_valence": 1.03, "under_conduction": 2.18}, "from the edges of amorphous Si₃N₄, eV": {"over_valence": 0.61, "under_conduction": 3.83}, "eV in a cell of twice the area": 1.07}}, {"charges": "0/−1", "eV": {"HSE06": 0.82, "HISS": 1.06, "TASK": 0.39, "r²SCAN": -0.74}, "against GaN": {"in the gap": ["HSE06", "HISS", "TASK"], "under the valence edge": ["r²SCAN"]}, "in_HSE06": {"both_charges_can_be_the_lowest": false, "mass_weighted_distortion_angstrom_root_u": 1.8, "from the edges of GaN, eV": {"over_valence": 0.82, "under_conduction": 2.39}, "from the edges of amorphous Si₃N₄, eV": {"over_valence": 0.41, "under_conduction": 4.03}, "at the fixed atoms of charge 0": {"vertical_level_eV": 1.64, "relaxation_energy_eV": 0.81}, "eV in a cell of twice the area": 0.82}}], "U = E(q+1) + E(q−1) − 2E(q), in eV, by q": {"0": {"HSE06": -0.4, "HISS": -0.61, "TASK": 0.21, "r²SCAN": -2.27}}, "charge_states": [{"charge": "+1", "formation_energy_eV": {"HSE06": 2.89, "HISS": 2.59, "r²SCAN": 3.58}, "in_HSE06": {"net_spin_moment_mu_B": 0, "atoms": [{"atom": "Ga293", "bonds_angstrom": {"N262": 1.822, "N284": 1.851, "N247": 1.889, "N289": 1.891}, "bond_angles_degrees": [96.1, 108.1, 110.7, 110.9, 111.8, 118.4], "iao_charge": 0.88}, {"atom": "Si217", "bonds_angstrom": {"N267": 1.703, "N270": 1.758, "N268": 1.797, "N241": 1.823}, "bond_angles_degrees": [96.4, 104.9, 111.1, 111.1, 112.8, 119.9], "iao_charge": 1.45, "iao_charge_in_the_clean_stack": 1.45}, {"atom": "N289", "bonds_angstrom": {"N270": 1.48, "Si215": 1.699, "Ga293": 1.891}, "bond_angles_degrees": [110.3, 119.5, 125.9], "iao_charge": -0.72, "iao_charge_in_the_clean_stack": -1.11}, {"atom": "Si222", "bonds_angstrom": {"N271": 1.706, "N256": 1.742, "N263": 1.758, "N237": 1.848}, "bond_angles_degrees": [82.4, 91.5, 91.8, 119.6, 131.5, 141.0], "iao_charge": 1.47, "iao_charge_in_the_clean_stack": 1.43}, {"atom": "N268", "bonds_angstrom": {"Si223": 1.73, "Si217": 1.797, "Si220": 1.799}, "bond_angles_degrees": [93.2, 108.0, 143.1], "iao_charge": -1.09, "iao_charge_in_the_clean_stack": -1.09}, {"atom": "Si223", "bonds_angstrom": {"N177": 1.695, "N235": 1.697, "N268": 1.73, "N250": 1.865}, "bond_angles_degrees": [85.3, 88.9, 116.5, 117.3, 117.6, 121.0], "iao_charge": 1.49, "iao_charge_in_the_clean_stack": 1.44}, {"atom": "N270", "bonds_angstrom": {"N289": 1.48, "Si228": 1.757, "Si217": 1.758}, "bond_angles_degrees": [104.0, 113.1, 118.3], "iao_charge": -0.7, "iao_charge_in_the_clean_stack": -1.08}], "new_bonds_angstrom": {"Si217–N268": 1.8, "Si223–N250": 1.86, "N247–Ga293": 1.89, "N262–Ga293": 1.82, "N270–N289": 1.48, "N284–Ga293": 1.85, "N289–Ga293": 1.89}, "broken_bonds_angstrom": {"Si217–N289": 2.71, "Si222–N268": 3.1, "Si223–N270": 3.21}, "largest_move_of_a_host_atom_angstrom": {"within 5 Å": 0.87, "beyond": 0.84}, "included_correction_for_periodic_images_eV": -0.03, "near_atoms_angstrom": {"Ga293": [0.0, 0.04, -0.04], "N262": [1.45, -0.85, -0.7], "N284": [-1.57, -0.72, -0.64], "N247": [0.11, 0.02, 1.85], "N289": [-0.05, 1.92, -0.22], "N270": [-0.58, 2.54, 1.02], "H166": [-0.3, -2.5, 1.35], "Si228": [0.24, 1.68, 2.31], "Si213": [-2.8, -0.47, 0.4], "N238": [-0.13, -0.18, -2.88], "Si198": [1.3, -1.09, -2.37], "Si225": [2.73, -0.96, 0.35], "Si200": [-1.65, -0.83, -2.32], "Si215": [-0.12, 2.78, -1.68], "Si212": [-0.57, -0.48, 3.31], "N267": [-3.06, 1.07, 1.19], "Si165": [0.86, -2.47, 2.25], "Si217": [-2.34, 2.61, 1.06], "N237": [-0.65, 1.29, 3.79], "N271": [-2.19, -0.73, 3.9], "N241": [-2.99, 3.51, -0.39], "N268": [-2.48, 3.32, 2.7], "Si222": [-2.28, 0.84, 4.55], "Si223": [-1.95, 4.97, 2.61], "N177": [-1.72, 5.64, 1.07], "N263": [-1.54, 1.55, 5.98], "N256": [-3.83, 1.53, 4.94], "Si220": [-3.64, 3.66, 4.03], "N235": [-1.13, 5.69, 3.91], "N250": [-3.56, 5.37, 3.46]}}, "change of HSE06's formation energy in a cell of twice the area, eV": -0.08, "higher_forms_without_the_electronic_search": {"r²SCAN": [{"eV_higher": 0.31, "net_spin_moment_mu_B": 0, "new_bonds_angstrom": {"Si217–N268": 1.76, "N238–N289": 1.51, "N247–Ga293": 1.84, "N262–Ga293": 1.84, "N284–Ga293": 1.87, "N289–Ga293": 1.93}, "broken_bonds_angstrom": {"Si217–N289": 4.08, "Si222–N268": 3.32}}]}}, {"charge": "0", "formation_energy_eV": {"HSE06": 4.12, "HISS": 4.26, "r²SCAN": 5.11}, "in_HSE06": {"net_spin_moment_mu_B": 1, "atoms": [{"atom": "Ga293", "bonds_angstrom": {"N262": 1.811, "N247": 1.827, "N284": 1.861, "N289": 1.958}, "bond_angles_degrees": [91.2, 100.0, 111.1, 115.2, 115.4, 121.6], "iao_charge": 0.89}, {"atom": "N289", "bonds_angstrom": {"Si215": 1.722, "Si217": 1.791, "Ga293": 1.958}, "bond_angles_degrees": [112.1, 115.9, 132.0], "iao_charge": -0.78, "iao_charge_in_the_clean_stack": -1.11}], "new_bonds_angstrom": {"N247–Ga293": 1.83, "N262–Ga293": 1.81, "N284–Ga293": 1.86, "N289–Ga293": 1.96}, "largest_move_of_a_host_atom_angstrom": {"within 5 Å": 0.2, "beyond": 0.13}, "hirshfeld_spins": {"N289": 0.55, "N284": 0.11}, "hyperfine_couplings_MHz": [{"atom": "N289", "isotope": "N-14", "isotropic": 25.2, "principal_values": [-7.4, -6.9, 89.8]}, {"atom": "Ga293", "isotope": "Ga-69", "isotropic": -76.4, "principal_values": [-79.2, -76.2, -73.9]}, {"atom": "Si215", "isotope": "Si-29", "isotropic": 30.7, "principal_values": [29.3, 30.1, 32.7]}, {"atom": "N270", "isotope": "N-14", "isotropic": 13.0, "principal_values": [8.8, 8.9, 21.3]}], "localised_orbitals": [{"eV": 1.33, "spin": "down", "filling": 0.0, "share_on_the_near_atoms": 0.72, "largest_shares": {"N289": 0.52, "N284": 0.11}}], "included_correction_for_periodic_images_eV": 0.0, "near_atoms_angstrom": {"Ga293": [0.0, 0.0, 0.0], "N262": [1.49, -0.76, -0.7], "N247": [0.03, 0.27, 1.81], "N284": [-1.54, -0.81, -0.66], "N289": [-0.63, 1.76, -0.6], "H166": [-0.28, -2.4, 1.38], "Si213": [-2.79, -0.54, 0.39], "N238": [-0.12, -0.2, -2.9], "Si198": [1.32, -1.09, -2.37], "Si225": [2.75, -0.94, 0.39], "Si200": [-1.63, -0.87, -2.34], "Si228": [0.24, 1.85, 2.44], "Si217": [-1.94, 2.39, 0.44], "N267": [-2.92, 1.1, 1.04], "Si215": [-0.19, 2.74, -1.94], "Si212": [-0.59, -0.35, 3.3], "Si165": [0.84, -2.46, 2.33]}}, "change of HSE06's formation energy in a cell of twice the area, eV": 0.0, "higher_forms_without_the_electronic_search": {"HSE06": [{"eV_higher": 1.19, "net_spin_moment_mu_B": 1, "new_bonds_angstrom": {"Si217–N268": 1.77, "N247–Ga293": 1.85, "N262–Ga293": 1.84, "N284–Ga293": 1.85, "N289–Ga293": 1.85}, "broken_bonds_angstrom": {"Si217–N289": 3.37, "Si222–N268": 3.33}}]}}, {"charge": "−1", "formation_energy_eV": {"HSE06": 4.95, "HISS": 5.32, "r²SCAN": 4.37}, "in_HSE06": {"net_spin_moment_mu_B": 0, "atoms": [{"atom": "Ga293", "bonds_angstrom": {"N262": 1.832, "N247": 1.857, "N289": 1.878, "N284": 1.88}, "bond_angles_degrees": [97.7, 101.7, 108.0, 111.6, 113.6, 123.7], "iao_charge": 0.88}], "new_bonds_angstrom": {"N247–Ga293": 1.86, "N262–Ga293": 1.83, "N284–Ga293": 1.88, "N289–Ga293": 1.88}, "largest_move_of_a_host_atom_angstrom": {"within 5 Å": 0.2, "beyond": 0.08}, "included_correction_for_periodic_images_eV": 0.12, "near_atoms_angstrom": {"Ga293": [-0.04, 0.05, -0.06], "N262": [1.47, -0.77, -0.69], "N247": [0.03, 0.27, 1.79], "N284": [-1.53, -0.93, -0.64], "N289": [-0.61, 1.75, -0.62], "H166": [-0.29, -2.41, 1.38], "Si213": [-2.76, -0.55, 0.37], "Si225": [2.73, -0.94, 0.38], "Si198": [1.31, -1.1, -2.36], "N238": [-0.12, -0.25, -2.92], "Si200": [-1.63, -0.9, -2.31], "Si217": [-1.85, 2.38, 0.4], "Si228": [0.25, 1.86, 2.42], "N267": [-2.88, 1.1, 1.02], "Si215": [-0.19, 2.74, -1.88], "Si212": [-0.59, -0.35, 3.28], "Si165": [0.83, -2.46, 2.32]}}, "change of HSE06's formation energy in a cell of twice the area, eV": 0.0, "higher_forms_without_the_electronic_search": {"r²SCAN": [{"eV_higher": 0.33, "net_spin_moment_mu_B": 0, "new_bonds_angstrom": {"Si215–N238": 1.97, "N247–Ga293": 1.82, "N262–Ga293": 1.83, "N284–Ga293": 1.88, "N289–Ga293": 1.9}, "broken_bonds_angstrom": {"Si215–N278": 2.92}}]}}], "to_add_to_HSE06's_formation_energies_eV": {"with Ga from GaN that is in equilibrium with the element N": 1.12, "with Si from amorphous Si₃N₄ that is in equilibrium with the element N": -2.1}, "agreement_of_the_functionals": {"formation_energies_of_one_sign": "3 of 3"}, "run_times": ["r²SCAN relaxation in our DFT code, 16 runs (292 atoms): 60 to 1,231 s each on 16 vCPUs (AMD EPYC, AMD EPYC 9755, Intel Xeon, Intel Xeon 6975P-C, Intel Xeon Platinum 8488C).", "search of the defect's forms with the learned potential PET-MAD, 2 runs (292 atoms): 248 to 414 s each on 16 vCPUs (AMD EPYC).", "r²SCAN single point with a search for lower states in our DFT code, 4 runs (292 atoms): 124 to 289 s each on 16 vCPUs (AMD EPYC, Intel Xeon).", "r²SCAN rough single points on the proposed forms in our DFT code, 3 runs (292 atoms): 67 to 260 s each on 16 vCPUs (AMD EPYC, Intel Xeon).", "relaxations with a learned potential, and not DFT, 4 runs (292 atoms): 7 to 16 s each on one shared H100.", "HSE06 relaxation in our DFT code (292 atoms): 520 s on 16 vCPUs (AMD EPYC).", "HSE06 single point with a search for lower states in our DFT code, 5 runs (292 atoms): 599 to 1,478 s each on 32 vCPUs (AMD EPYC, Intel Xeon).", "HSE06 relaxation in our DFT code, 7 runs (292 to 584 atoms): 18 to 108 s each on one H100.", "HSE06 relaxation in our DFT code (292 atoms): 848 s on 32 vCPUs (AMD EPYC).", "HISS single point with a search for lower states in our DFT code, 4 runs (292 atoms): 620 to 1,570 s each on 32 vCPUs (AMD EPYC, Intel Xeon).", "TASK single point with a search for lower states in our DFT code, 4 runs (292 atoms): 135 to 564 s each on 16 vCPUs (AMD EPYC, Intel Xeon)."]}